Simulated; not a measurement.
{"formula": "Ba4BiAsI2", "space_group": "P2/m", "property": "band gap", "method": {"name": "HSE06, without phonons or spin–orbit coupling, but for the values that name the coupling", "program": "dft", "known_error": "In our tests on 56 compounds of Tl, Pb or Bi, HSE06 without spin–orbit coupling missed the measured gap by 0.5 eV on average, and was usually too wide."}, "notes": ["The change that spin–orbit coupling makes to the gap is from HSE06 made self-consistent with it.", "In our tests on 16 gaps under 4 eV, HSE06 with the coupling was 0.2 eV narrower than measured on average, and it can be 1 eV narrower in an ionic crystal.", "The remaining notes are on the crystal's structure and ground state.", "The ground state's two gaps alone don't show whether spin–orbit coupling has inverted the bands."], "structure": {"cell": {"a": 8.599, "b": 4.952, "c": 8.703, "beta": 109.23}, "sites": [["Ba", "2m", 0.2737, 0, 0.7894], ["Ba", "2n", 0.251, 0.5, 0.2159], ["Bi", "1a", 0, 0, 0], ["As", "1e", 0.5, 0.5, 0], ["I", "1f", 0, 0.5, 0.5], ["I", "1g", 0.5, 0, 0.5]], "relaxed_in": "r²SCAN+rVV10", "starting_structure": "a calculated one from the Alexandria database"}, "values": {"band_gap_eV": 1.31, "gap_type": "direct", "valence_top_at": "Γ", "conduction_bottom_at": "Γ", "least_direct_gap_eV": 1.31, "band_gap_with_spin_orbit_eV": 0.97, "least_direct_gap_with_spin_orbit_eV": 0.97}, "ground_state": {"method": "r²SCAN+rVV10", "program": "dft", "energy_above_hull_meV_per_atom": 11, "band_gap_eV": 0.99, "band_gap_with_spin_orbit_eV": 0.69, "magnetic_order": "none"}, "run_times": {"this_property": ["HSE06 single point with band energies, 3 runs (8 atoms): from 20 s (30 k-points, bands at 7 k-points) to 35 s (48 k-points, bands at 5 k-points) on 16 vCPUs, summing to 87 s.", "HSE06+SOC single point (8 atoms, 30 k-points): 54 s on 16 vCPUs (AMD EPYC).", "Together these used 38 vCPU-minutes."]}}